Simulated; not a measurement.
{"material": "amorphous Al₇₆Ti₂₄ oxide", "family": "amorphous high-κ oxides", "design": {"base": "Al", "second": "Ti", "second_percent": 24, "third": null, "third_percent": 0, "fourth": null, "fourth_percent": 0, "nitrogen": 0}, "nominal_atomic_percent": {"Al": 29.01, "O": 61.83, "Ti": 9.16}, "method": "One cell of this glass, which learned potentials quenched from the melt and DFT then relaxed. One cell's values scatter about the glass's. Springs kept the hot anions from pairing. So fast a quench leaves more disorder than a real glass has, and the composition may really crystallise or unmix. VASP then calculated the cells in r²SCAN+rVV10 at one k-point, without spin. A cell counts as relaxed if no force is over 0.15 eV/Å. A learned potential proposes how the ions follow a strain or a field, and directions in which it slides are pinned. That can leave one cell's modulus a fifth too high. The moduli are Voigt's averages, an upper bound. Neighbours are counted within 1.32 times the cation's usual distance to its three nearest anions, and their means are over the cations. The mean bond length averages each kind of bond's median. The formation energy is from the elements' crystals and molecules, whose runs had their own cutoff and k-meshes, with no correction. The electrons' responses are plain r²SCAN's. The spectrum is of independent electrons on a finer mesh, with the empty bands raised by HSE06's shift. Tauc's line is fitted where α is 30,000 to 200,000 per cm, and no gap is given where it ends well below the cells' lowest transitions. The index is at 633 nm, from ε∞ in a finite field, with that spectrum's dispersion.", "check_against_measurements": {"summary": "Against measurements on dense films and bulk glasses of oxides and oxynitrides, this method's mean error, and its root-mean-square error in a change, were: density 1% low and 5% (45 cases); Young's modulus 18% low and 21% (29 cases); index 1% high and 3% (34 cases); dielectric constant κ 3% low and 37% (76 cases); Tauc gap 13% low and 23% (31 cases, and 1 with no value). Over amorphous materials of all sorts, they were 1% high and 2% for 50 bond lengths, and 1% high and 13% for 53 coordination numbers. No formation energy or thermal conductivity was compared.", "properties": {"density": {"bar": "met", "least_change_taken_as_resolved": "12%"}, "Young's modulus": {"bar": "missed, with an error in a change of 21% (23% among films), against a bar of 11% and 64% for predicting no change", "least_change_taken_as_resolved": "26%"}, "refractive index": {"bar": "missed, with an error in a change of 4.1% among films, against a bar of 3.5% and 19% for predicting no change", "least_change_taken_as_resolved": "7%"}, "dielectric constant κ": {"bar": "missed, with an error in a change of 37% (45% among films), against a bar of 15% and 90% for predicting no change", "least_change_taken_as_resolved": "57%"}, "Tauc gap": {"bar": "missed, with an error in a change of 23%, against a bar of 9% and 39% for predicting no change", "least_change_taken_as_resolved": "26%"}, "mean bond length": {"bar": "missed, with an error in a change of 2.7% among films, against a bar of 2% and 22% for predicting no change", "least_change_taken_as_resolved": "4%"}, "mean coordination number": {"bar": "missed, with an error in a change of 13% (15% among films), against a bar of 10% and 69% for predicting no change", "least_change_taken_as_resolved": "17%"}}}, "atoms_in_the_cell": {"Al": 28, "O": 60, "Ti": 9}, "density_g_per_cm3": 3.479, "youngs_modulus_gpa": 164.984, "mean_coordination": 5.027, "mean_bond_length_angstrom": 1.856, "formation_energy_ev_per_atom": -3.261, "static_dielectric_constant": 13.301, "refractive_index": 1.883, "tauc_gap_ev": 4.371, "bulk_modulus_gpa": 109.669, "shear_modulus_gpa": 66.032, "electronic_dielectric_constant": 3.438, "hse06_gap_between_levels_at_gamma_ev": 4.224, "failures": [], "structure_from_the_learned_potential": {"cubic_cell_side_angstrom": 10.086, "positions_angstrom": {"Al": [[0.181, 6.23, 2.197], [2.514, 2.843, 8.428], [9.824, 2.456, 6.962], [9.302, 0.027, 5.394], [0.453, 0.272, 8.576], [3.517, 0.116, 0.117], [6.541, 3.557, 7.652], [4.005, 7.425, 1.613], [8.613, 1.403, 2.555], [9.664, 7.27, 9.76], [7.577, 0.902, 7.822], [2.31, 9.746, 6.184], [3.885, 2.416, 5.793], [6.621, 3.813, 2.281], [6.035, 4.791, 5.172], [1.376, 4.294, 6.041], [1.322, 1.714, 4.159], [7.033, 2.138, 5.089], [5.164, 2.557, 9.64], [1.028, 4.93, 9.994], [7.558, 5.786, 9.869], [5.408, 7.396, 5.053], [5.701, 9.782, 2.693], [8.678, 2.936, 10.063], [7.048, 6.909, 2.263], [4.22, 5.448, 9.318], [8.685, 5.228, 7.33], [5.314, 9.86, 5.839]], "O": [[1.002, 0.228, 5.148], [6.736, 0.646, 6.194], [2.862, 8.139, 5.746], [5.603, 8.271, 6.626], [6.962, 5.052, 6.722], [8.544, 6.579, 8.483], [1.142, 1.804, 7.974], [9.607, 0.345, 1.513], [2.77, 2.974, 1.798], [8.76, 8.512, 5.268], [7.258, 0.146, 1.917], [3.771, 6.854, 8.288], [9.455, 5.598, 0.504], [0.601, 2.793, 5.43], [2.23, 4.751, 4.305], [8.678, 6.442, 2.829], [1.489, 5.181, 1.68], [3.094, 2.116, 4.246], [2.928, 8.647, 0.968], [2.568, 4.398, 9.266], [0.368, 3.184, 0.174], [1.768, 0.487, 2.674], [2.837, 3.396, 6.768], [5.514, 3.092, 5.957], [8.456, 1.173, 4.309], [1.142, 6.615, 9.079], [1.649, 9.192, 7.73], [5.628, 8.033, 1.991], [3.817, 0.65, 6.269], [0.088, 4.154, 7.544], [6.805, 6.674, 4.212], [3.976, 5.793, 0.965], [9.765, 9.027, 9.467], [4.749, 4.039, 3.122], [5.519, 2.799, 1.228], [5.231, 9.021, 4.284], [4.556, 9.279, 9.131], [7.074, 3.74, 4.064], [3.349, 6.778, 3.133], [4.415, 0.522, 1.683], [6.806, 5.358, 1.432], [0.228, 2.405, 2.874], [8.015, 2.673, 6.73], [8.041, 2.832, 1.63], [1.66, 0.549, 0.079], [7.934, 7.743, 0.708], [0.448, 7.726, 1.361], [1.749, 5.999, 6.451], [5.101, 4.061, 8.712], [7.8, 4.13, 9.054], [0.723, 6.942, 3.911], [9.309, 5.61, 5.715], [4.617, 5.881, 5.312], [5.715, 1.4, 3.758], [3.638, 1.763, 9.333], [6.308, 1.939, 8.509], [7.147, 9.419, 8.777], [8.716, 1.32, 9.319], [5.951, 6.515, 9.327], [9.3, 0.552, 7.082]], "Ti": [[2.168, 7.286, 7.715], [4.352, 2.149, 2.704], [8.139, 9.565, 0.328], [5.702, 8.138, 8.487], [2.346, 6.652, 4.712], [8.846, 6.876, 4.623], [1.166, 9.366, 1.439], [1.244, 2.078, 1.414], [3.124, 4.864, 2.606]]}}, "structure_relaxed_by_dft": {"cubic_cell_side_angstrom": 10.08, "positions_angstrom": {"Al": [[0.188, 6.234, 2.199], [2.51, 2.845, 8.417], [9.818, 2.465, 6.968], [9.291, 0.026, 5.401], [0.464, 0.264, 8.566], [3.522, 0.11, 0.108], [6.53, 3.559, 7.642], [4.011, 7.419, 1.608], [8.621, 1.408, 2.564], [9.654, 7.273, 9.746], [7.573, 0.901, 7.818], [2.316, 9.743, 6.179], [3.886, 2.423, 5.787], [6.609, 3.814, 2.284], [6.037, 4.792, 5.164], [1.364, 4.303, 6.026], [1.325, 1.716, 4.162], [7.028, 2.137, 5.092], [5.157, 2.55, 9.632], [1.008, 4.925, 9.971], [7.55, 5.785, 9.866], [5.409, 7.389, 5.06], [5.697, 9.78, 2.699], [8.652, 2.935, 10.061], [7.047, 6.907, 2.267], [4.206, 5.439, 9.309], [8.681, 5.23, 7.322], [5.312, 9.851, 5.848]], "O": [[0.998, 0.231, 5.155], [6.736, 0.642, 6.196], [2.868, 8.142, 5.735], [5.604, 8.259, 6.631], [6.964, 5.053, 6.712], [8.527, 6.585, 8.47], [1.132, 1.811, 7.985], [9.61, 0.344, 1.513], [2.769, 2.96, 1.792], [8.758, 8.5, 5.263], [7.261, 0.147, 1.925], [3.757, 6.839, 8.279], [9.44, 5.605, 0.494], [0.593, 2.796, 5.429], [2.22, 4.756, 4.29], [8.677, 6.438, 2.827], [1.481, 5.175, 1.666], [3.087, 2.134, 4.242], [2.931, 8.643, 0.967], [2.56, 4.392, 9.265], [0.347, 3.183, 0.181], [1.768, 0.484, 2.689], [2.828, 3.396, 6.758], [5.518, 3.091, 5.96], [8.449, 1.17, 4.315], [1.132, 6.61, 9.062], [1.663, 9.194, 7.73], [5.627, 8.032, 1.994], [3.816, 0.654, 6.261], [0.091, 4.161, 7.556], [6.8, 6.663, 4.211], [3.97, 5.788, 0.963], [9.753, 9.025, 9.45], [4.75, 4.033, 3.119], [5.512, 2.798, 1.223], [5.233, 9.014, 4.289], [4.558, 9.265, 9.119], [7.073, 3.734, 4.063], [3.344, 6.776, 3.121], [4.415, 0.522, 1.677], [6.804, 5.359, 1.432], [0.231, 2.389, 2.871], [8.013, 2.668, 6.738], [8.028, 2.823, 1.635], [1.658, 0.54, 0.089], [7.919, 7.749, 0.703], [0.439, 7.726, 1.351], [1.764, 5.997, 6.445], [5.087, 4.052, 8.7], [7.786, 4.13, 9.048], [0.728, 6.94, 3.905], [9.339, 5.587, 5.706], [4.61, 5.876, 5.304], [5.708, 1.4, 3.758], [3.628, 1.759, 9.323], [6.305, 1.936, 8.508], [7.154, 9.414, 8.769], [8.701, 1.313, 9.325], [5.935, 6.502, 9.324], [9.297, 0.548, 7.088]], "Ti": [[2.165, 7.285, 7.709], [4.347, 2.146, 2.701], [8.147, 9.581, 0.337], [5.734, 8.13, 8.493], [2.356, 6.648, 4.714], [8.855, 6.859, 4.618], [1.186, 9.354, 1.457], [1.239, 2.078, 1.396], [3.117, 4.864, 2.588]]}}, "run_times": ["melt and quench on the learned potential PET-MAD-S 1.6 (with VASP's single points, to correct its pressure), 6 runs (97 to 102 atoms): 4,474 to 6,767 s each on 4 vCPUs (AMD EPYC).", "r²SCAN+rVV10 relaxation in VASP, 6 runs (97 to 102 atoms): 310 to 1,076 s each on 16 vCPUs (AMD EPYC).", "r²SCAN response to a field in VASP, 4 runs (97 to 102 atoms): 713 to 1,248 s each on 16 vCPUs (AMD EPYC).", "r²SCAN+rVV10 force constants in VASP, 4 runs (97 to 102 atoms): 474 to 1,117 s each on 16 vCPUs (AMD EPYC, Intel Xeon).", "r²SCAN+rVV10 elastic constants in VASP, 6 runs (97 to 102 atoms): 678 to 1,417 s each on 16 vCPUs (AMD EPYC).", "HSE06 levels in VASP, 4 runs (97 to 102 atoms): 96 to 188 s each on 16 vCPUs (AMD EPYC, Intel Xeon).", "r²SCAN optical spectrum in VASP, 4 runs (97 to 102 atoms): 325 to 619 s each on 16 vCPUs (AMD EPYC)."]}